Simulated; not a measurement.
{"formula": "GeO2", "space_group": "Ama2", "property": "phonon spectrum", "method": {"name": "harmonic phonons by finite displacements in r²SCAN", "program": "The DFT code for the forces and phonopy 4.13 for the dynamical matrices, with our own scripts for the force constants, their interpolation and the sums", "known_error": "In our tests of r²SCAN on insulators without moments, the highest optical frequency at Γ, without any longitudinal shift, was typically 1.3% from the measured one (91 crystals) and the entropy at 298 K 1.2% (62), with nine in ten within about 6 and 4%, but one soft polar mode was 30% too low. Those tests had phonopy's usual interpolation, and not this one, which hasn't been tested against measurement. It's least sure for the softest sound waves, which it can make too stiff or too soft, and so for the displacements, above all in layers, chains or molecules."}, "notes": ["The force constants are from frozen waves at 6 distinct wavevectors, on a superlattice that is at least 10 Å across.", "The LO–TO splitting is from Born charges and ε∞ found by perturbation theory with r²SCAN.", "The optical frequencies at Γ are without the shift of the longitudinal modes.", "The sums over the modes are given whether or not the crystal survives to each temperature, and leave out anharmonicity and thermal expansion.", "An instability between the calculated wavevectors could be missed, as could a weak one to a uniform strain.", "The Debye temperature is that of a Debye spectrum with the same mean frequency, and can lie far from the usual one, which rests on the sound waves.", "Wavevectors q are in the reciprocal axes of the conventional cell. After ≡ comes the shortest equivalent one.", "The remaining notes are on the crystal's structure and ground state.", "The gap in r²SCAN is typically 20 to 30% too narrow, by our tests."], "values": {"has_imaginary_modes": false, "highest_frequency_cm-1": 968, "optical_frequencies_at_gamma_cm-1": [26, 48, 102, 142, 175, 195, 202, 206, 217, 274, 277, 285, 288, 295, 300, 310, 316, 406, 443, 520, 535, 551, 553, 561, 585, 839, 842, 864, 868, 873, 946, 952, 957], "highest_longitudinal_frequency_at_gamma_cm-1": 968, "frequencies_at_zone_boundary_cm-1": {"q = (0, 0, 1) ≡ (0, 1, 0)": [24, 46, 73, 75, 113, 134, 164, 190, 194, 206, 209, 214, 248, 266, 267, 268, 285, 289, 315, 334, 439, 478, 487, 547, 548, 575, 582, 601, 856, 856, 866, 870, 930, 945, 957, 959], "q = (1/2, 0, 0)": [30, 30, 40, 40, 89, 89, 136, 136, 178, 178, 253, 253, 269, 269, 284, 284, 309, 309, 317, 317, 426, 426, 528, 528, 557, 557, 579, 579, 841, 841, 870, 870, 947, 947, 963, 963], "q = (0, 1/2, 1/2)": [38, 75, 85, 90, 123, 150, 167, 170, 175, 190, 203, 223, 233, 242, 266, 286, 295, 307, 313, 330, 444, 485, 491, 527, 555, 569, 570, 597, 844, 847, 857, 864, 950, 952, 952, 961], "q = (1/2, 0, 1) ≡ (1/2, 1, 0)": [41, 41, 50, 50, 149, 149, 180, 180, 195, 195, 200, 200, 241, 241, 277, 277, 299, 299, 319, 319, 452, 452, 518, 518, 570, 570, 589, 589, 856, 856, 868, 868, 936, 936, 959, 959], "q = (1/2, 1/2, 1/2)": [48, 62, 74, 78, 144, 144, 172, 175, 186, 186, 197, 208, 234, 264, 272, 276, 288, 301, 318, 331, 452, 456, 518, 527, 552, 558, 582, 589, 845, 846, 860, 862, 947, 948, 960, 960]}, "dispersion_cm-1": {"(ζ, 0, 0)": {"ζ = 0": [0, 0, 0, 26, 48, 102, 142, 175, 195, 202, 206, 219, 274, 281, 285, 295, 300, 311, 316, 328, 405, 443, 520, 535, 553, 561, 573, 585, 840, 842, 868, 873, 943, 952, 957, 968], "ζ = 1/4*": [20, 21, 33, 43, 51, 102, 139, 160, 176, 189, 235, 237, 269, 282, 285, 289, 303, 312, 314, 323, 412, 438, 523, 533, 554, 559, 575, 583, 841, 842, 868, 872, 945, 950, 959, 967], "ζ = 1/2": [30, 30, 40, 40, 89, 89, 136, 136, 178, 178, 253, 253, 269, 269, 284, 284, 309, 309, 317, 317, 426, 426, 528, 528, 557, 557, 579, 579, 841, 841, 870, 870, 947, 947, 963, 963]}, "(0, ζ, 0)": {"ζ = 0": [0, 0, 0, 26, 48, 105, 142, 175, 195, 202, 207, 217, 276, 277, 288, 292, 295, 300, 316, 357, 405, 443, 522, 535, 551, 553, 561, 596, 839, 864, 868, 873, 939, 946, 957, 957], "ζ = 1/2*": [30, 43, 44, 65, 107, 114, 156, 161, 181, 182, 221, 241, 263, 267, 280, 283, 289, 292, 316, 342, 424, 460, 503, 541, 550, 563, 574, 600, 847, 861, 866, 871, 935, 946, 957, 957], "ζ = 1": [24, 46, 73, 75, 113, 134, 164, 190, 194, 206, 209, 214, 248, 266, 267, 268, 285, 289, 315, 334, 439, 478, 487, 547, 548, 575, 582, 601, 856, 856, 866, 870, 930, 945, 957, 959]}, "(0, 0, ζ)": {"ζ = 0": [0, 0, 0, 26, 48, 102, 146, 175, 195, 206, 206, 217, 274, 277, 285, 288, 300, 310, 311, 323, 406, 443, 520, 540, 551, 553, 585, 591, 839, 842, 864, 868, 946, 952, 957, 965], "ζ = 1/2*": [66, 72, 103, 112, 115, 117, 150, 175, 177, 187, 207, 229, 230, 231, 269, 289, 297, 304, 319, 329, 448, 486, 494, 515, 559, 566, 573, 601, 845, 849, 858, 864, 950, 951, 952, 960], "ζ = 1": [24, 46, 73, 75, 113, 134, 164, 190, 194, 206, 209, 214, 248, 266, 267, 268, 285, 289, 315, 334, 439, 478, 487, 547, 548, 575, 582, 601, 856, 856, 866, 870, 930, 945, 957, 959]}}, "density_of_states": {"bin_width_cm-1": 50, "percent_of_modes": [3, 8, 7, 9, 9, 12, 8, 0, 3, 4, 5, 10, 0, 0, 0, 0, 3, 8, 5, 6]}, "mean_frequency_cm-1": 427, "mean_frequency_by_element_cm-1": {"Ge": 302, "O": 490}, "debye_temperature_of_the_mean_frequency_K": 820, "widest_gap_cm-1": 234, "branch_groups": [{"branches": 20, "range_cm-1": [0, 357], "kinetic_energy_percent": {"O": 57, "Ge": 43}}, {"branches": 8, "range_cm-1": [405, 605], "kinetic_energy_percent": {"O": 68, "Ge": 32}}, {"branches": 4, "range_cm-1": [839, 873], "kinetic_energy_percent": {"O": 89, "Ge": 11}}, {"branches": 4, "range_cm-1": [930, 968], "kinetic_energy_percent": {"O": 92}}], "zero_point_energy_meV_per_atom": 79.5, "vibrational_free_energy_meV_per_atom": {"50 K": 79, "100 K": 77, "200 K": 67, "298 K": 51, "600 K": -34, "1000 K": -198}, "vibrational_entropy_J_per_K_mol_atoms": {"50 K": 2.0, "100 K": 5.7, "200 K": 13.2, "298 K": 19.4, "600 K": 33.4, "1000 K": 45.2}, "isochoric_heat_capacity_J_per_K_mol_atoms": {"50 K": 3.4, "100 K": 7.8, "200 K": 13.8, "298 K": 17.4, "600 K": 22.2, "1000 K": 23.8}, "isochoric_specific_heat_at_298_K_J_per_g_K": 0.499, "mean_on_site_force_constant_N_per_m": {"Ge": 613, "O": 315}, "rms_displacement_along_one_axis_at_298_K_Å": {"Ge": 0.096, "O": 0.127}, "rms_displacement_along_one_axis_at_0_K_Å": {"Ge": 0.039, "O": 0.064}, "rms_displacement_by_axis_at_298_K_Å": {"Ge": {"a": 0.094, "b": 0.095, "c": 0.098}, "O": {"a": 0.127, "b": 0.13, "c": 0.123}}}, "measured": ["Measured on GeO2 (tetragonal, P42/mnm): Debye temperature 870 K.", "Measured on GeO2 (amorphous): Debye temperature 309 K (low-temperature limit).", "Measured on GeO2 (amorphous): Debye temperature 307 K (from elastic constants, sound velocities).", "Measured on GeO2 (phase not stated): heat capacity 50.16 J/(mol K) (298.15 K).", "Measured on GeO2 (phase not stated): heat capacity 52.1 J/(mol K) (298 K).", "Measured on GeO2 (phase not stated): heat capacity 12.45 cal/(mol K) (298 K).", "Measured on GeO2 (rutile-type, P42/mnm): highest zone-centre phonon 873 cm⁻¹ (300 K, micro-Raman spectroscopy).", "Measured on GeO2 (rutile, P42/mnm): highest zone-centre phonon 870 cm⁻¹ (single crystal, B2g, Raman).", "Measured on GeO2 (phase not stated): standard entropy 13.21 cal/(mol K) (298 K).", "Measured on GeO2 (phase not stated): standard entropy 55.02 J/(mol K) (298 K).", "Measured on GeO2 (phase not stated): standard entropy 55.3 J/(mol K) (298 K)."], "structure": {"cell": {"a": 8.597, "b": 8.957, "c": 5.077}, "sites": [["Ge", "8c", 0.0637, 0.1642, 0], ["O", "4a", 0, 0, 0.1516], ["O", "4b", 0.25, 0.1524, 0.8664], ["O", "8c", 0.0639, 0.3032, 0.2396]], "relaxed_in": "r²SCAN", "starting_structure": "a calculated one from the Alexandria database"}, "ground_state": {"method": "r²SCAN", "program": "dft", "energy_above_hull_meV_per_atom": 80, "magnetic_order": "none"}, "notes_on_the_results": {"notes": ["For the interpolation, each force constant, apart from the dipoles' part, which is summed by Ewald's method, is shared among its pair's periodic images, with weights that fall as the seventh power of their distance, and the shares are then adjusted to meet Born and Huang's conditions of rotational invariance and zero stress. That leaves the modes at the superlattice's own wavevectors as they were calculated.", "The zone's boundary is listed only where a wave doubles the cell. The softest mode there has 59% of its kinetic energy on O and 41% on Ge. O moves furthest.", "The dispersion's lines are in the reciprocal axes of the conventional cell, and run from Γ up to the wave that doubles the primitive cell. A point with * is interpolated, which is least sure for the lowest branches, and can make a real mode imaginary, or an imaginary one real. At ζ = 0 the longitudinal modes have their shift for that direction.", "The remaining notes are on the crystal's structure and ground state.", "The crystal lies 80 meV per atom above another structure of this formula, one from the Materials Project in space group P4_2/mnm."]}, "run_times": {"this_property": ["r²SCAN single point, 76 runs: from 14 s (12 atoms, 64 k-points) to 29 s (24 atoms, 32 k-points) on 4 vCPUs (AMD EPYC), summing to 29 min.", "r²SCAN single point, 10 runs (24 atoms, 32 k-points): 7 to 12 s each on 16 vCPUs (AMD EPYC), summing to 92 s.", "r²SCAN DFPT permittivity and Born charges with their ground state (12 atoms, 48 k-points, further k-points of its own for the field's response): 10 s on 16 vCPUs (AMD EPYC).", "phonopy, phonon spectrum and thermal properties from given force constants (12 atoms): 4 s on 4 vCPUs (AMD EPYC).", "phonopy, phonon spectrum and thermal properties from given force constants (12 atoms): 22 s on 1 vCPU (Intel Xeon).", "phonopy, phonon density of states from given force constants (12 atoms): 8 s on 1 vCPU (Intel Xeon).", "phonopy, phonon dispersion from given force constants (12 atoms): 1 s on 1 vCPU (Intel Xeon).", "Together these used 2.4 vCPU-hours."]}}